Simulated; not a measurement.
{"formula": "La3ScAl2O9", "space_group": "P-3m1", "property": "electric field gradients and quadrupole couplings", "method": {"name": "r²SCAN", "program": "dft", "known_error": "In our tests on 74 crystals, 83 quadrupole couplings of various elements lay typically 10% from the measured ones, and within 25% four times in five, though small ones can be far off."}, "notes": ["The gradients are for atoms at rest. Vzz is the tensor's principal value of largest size. A coupling is the size of eQVzz/h, for the isotope's tabulated quadrupole moment Q (Stone, IAEA, INDC(NDS)-0833, 2021). A site's number counts its element's sites in the structure's order.", "The remaining notes are on the crystal's structure and ground state.", "The gap in r²SCAN is typically 20 to 30% too narrow, by our tests."], "structure": {"cell": {"a": 5.464, "c": 6.724}, "sites": [["La", "1a", 0, 0, 0], ["La", "2d", "1/3", "2/3", 0.325], ["Sc", "1b", 0, 0, 0.5], ["Al", "2d", "1/3", "2/3", 0.8386], ["O", "3e", 0.5, 0, 0], ["O", "6i", 0.173, 0.827, 0.6782]], "relaxed_in": "r²SCAN", "starting_structure": "a calculated one from the Alexandria database"}, "values": {"sites": {"La1": {"Vzz_1e21_V_per_m2": -0.046, "asymmetry": 0.0, "isotope": "139La", "quadrupole_coupling_size_MHz": 0.23, "highest_NQR_line_MHz": 0.049}, "La2": {"Vzz_1e21_V_per_m2": 0.89, "asymmetry": 0.0, "isotope": "139La", "quadrupole_coupling_size_MHz": 4.44, "highest_NQR_line_MHz": 0.951}, "Sc": {"Vzz_1e21_V_per_m2": -0.85, "asymmetry": 0.0, "isotope": "45Sc", "quadrupole_coupling_size_MHz": 4.54, "highest_NQR_line_MHz": 0.974}, "Al": {"Vzz_1e21_V_per_m2": 0.117, "asymmetry": 0.0, "Vzz_axis": "along c", "isotope": "27Al", "quadrupole_coupling_size_MHz": 0.414, "highest_NQR_line_MHz": 0.124}, "O1": {"Vzz_1e21_V_per_m2": 1.71, "asymmetry": 0.04, "isotope": "17O", "quadrupole_coupling_size_MHz": 1.06, "highest_NQR_line_MHz": 0.318}, "O2": {"Vzz_1e21_V_per_m2": -1.6, "asymmetry": 0.11, "isotope": "17O", "quadrupole_coupling_size_MHz": 0.99, "highest_NQR_line_MHz": 0.296}}}, "ground_state": {"method": "r²SCAN", "program": "dft", "energy_above_hull_meV_per_atom": 51, "magnetic_order": "none"}, "notes_on_the_results": {"notes": ["By Löwdin's projections, Al's p orbital along the axis of Vzz holds 0.47 electrons, and the two across it 0.47 each on average. These counts move charge from anions to cations, so they compare only between sites with like neighbours, and to about 0.03 electron. In our tests an imbalance of under 0.2 electron followed the gradient poorly."]}, "run_times": {"this_property": ["r²SCAN single point with electric field gradients (15 atoms, 288 k-points): 11 s on 4 vCPUs (AMD EPYC).", "r²SCAN single point (15 atoms, 288 k-points): 14 s on 4 vCPUs (AMD EPYC).", "Together these used 1.7 vCPU-minutes."]}}